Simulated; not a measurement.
{"formula": "LaPd2B2C", "space_group": "I4/mmm", "property": "orbital make-up of the electronic states", "method": {"name": "r²SCAN, with Löwdin's projections of the states", "program": "our DFT code", "known_error": "In our tests on 61 crystals, our DFT code and VASP agreed within 0.05 eV on a centre and 1 point on a share nine times in ten, but another choice of orbitals often changes a share by 10 to 60% of itself, and typically moves a centre by 0.1 eV, or by 0.3 for an early metal's d and 0.7 for a metal's p."}, "notes": ["Our DFT code projects the states on free atoms' orbitals, made orthogonal by Löwdin's method, and our own script averages over energy, so counts and shares are approximate.", "A shell's centre is the mean energy of the middle 80% of its filled states, over all its element's atoms, and its marks are the means around their 10% and 90% points. Its count includes its share of the bonds, so a formally empty shell has one too.", "Energies are from the Fermi level, and states are counted down to −12 eV, or −17 for La 5d, B 2p and C 2p. A shell may have gaps between its marks, so its centre is a mean and needn't be a level. Weight in a distant band can pull a mark far out, and the centre too.", "Densities of states are of both spins, and are converged to about 5%, except beside narrow peaks and in dips. Those at the Fermi level are averaged over about 0.1 eV, so beside a steep edge they take in its tail.", "The rest of the states lies in shells that aren't named, such as most elements' outer s, or in no orbital, as between the atoms. Most metals' empty p shells aren't projected on, so their neighbours' counts and shares take in part of that weight.", "The d shell of La is wide enough to take in part of the neighbours' states, so its weight in the filled states and at the Fermi level can be too high.", "The f shell of La is empty in the free atom, so its count is mixed in from other states, and its weight in the filled states and at the Fermi level depends much on the projection."], "structure": {"cell": {"a": 3.963, "c": 10.277}, "sites": [["La", "2a", 0, 0, 0], ["Pd", "4d", 0, 0.5, 0.25], ["B", "4e", 0, 0, 0.3564], ["C", "2b", 0, 0, 0.5]], "relaxed_in": "r²SCAN", "starting_structure": "a calculated one from the Materials Project"}, "values": {"filled_shells": {"La 5d": {"electrons_per_atom": 1.8, "centre_eV": -3.38, "lower_mark_eV": -9.3, "upper_mark_eV": -0.4}, "La 4f": {"electrons_per_atom": 0.2, "centre_eV": -2.57, "lower_mark_eV": -6.0, "upper_mark_eV": -0.3}, "Pd 4d": {"electrons_per_atom": 9.1, "centre_eV": -3.99, "lower_mark_eV": -6.1, "upper_mark_eV": -2.2}, "B 2p": {"electrons_per_atom": 2.4, "centre_eV": -4.85, "lower_mark_eV": -8.5, "upper_mark_eV": -1.5}, "C 2p": {"electrons_per_atom": 3.3, "centre_eV": -4.73, "lower_mark_eV": -9.6, "upper_mark_eV": -1.8}}, "states_at_the_fermi_level_per_eV_per_atom": 0.32, "mean_states_per_eV_per_atom_in_ranges_from_the_fermi_level": {"−1.5 to 0 eV": 0.22, "−0.3 to 0 eV": 0.36, "0 to 0.3 eV": 0.32, "0 to 1.5 eV": 0.38}, "shares_at_the_fermi_level_percent": {"Pd 4d": 32, "La 5d": 27, "B 2p": 25, "La 4f": 4, "C 2p": 2, "the rest": 11}, "states_at_the_fermi_level_per_eV_per_atom_of_its_element": {"La 5d": 0.53, "La 4f": 0.069, "Pd 4d": 0.3, "B 2p": 0.24, "C 2p": 0.041}}, "ground_state": {"method": "r²SCAN", "program": "our DFT code", "energy_above_hull_meV_per_atom": 29, "magnetic_order": "none"}, "notes_on_the_results": {"notes": ["Within 1.5 eV of the Fermi level the density of states, per eV and atom and averaged over about 0.1 eV, is highest (0.50) at +0.80 eV. Within 1.5 eV of the Fermi level it is lowest (0.14) at −0.95 eV."]}, "run_times": {"this_property": ["Our DFT code, r²SCAN single point with density of states (6 atoms, 10×10×10 k-mesh, 18×18×18 k-mesh for the density of states): 12 s on 16 vCPUs (AMD EPYC)."]}}